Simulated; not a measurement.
{"formula": "Ca2RuZn6", "space_group": "P-3m1", "property": "Mössbauer parameters", "of": {"nucleus": "99Ru"}, "method": {"name": "r²SCAN", "program": "dft", "known_error": "In our tests its isomer shifts missed 11 measured ones by 0.06 mm/s on average, of a range of 1.9."}, "notes": ["The parameters are for atoms at rest. Velocities are for the γ ray of 89.4 keV. The coupling is eQVzz, for the excited level's tabulated quadrupole moment Q of +231 mb (Stone, IAEA, INDC(NDS)-0833, 2021).", "The isomer shift is against Ru metal, from the density at the nucleus by a straight line that is fitted to the measured shifts of 11 sites. Four of those are complex ions, which we calculated in salts of our own choice. We haven't compared this nucleus's calculated couplings with measured ones."], "structure": {"cell": {"a": 5.655, "c": 5.823}, "sites": [["Ca", "2d", "1/3", "2/3", 0.1389], ["Ru", "1a", 0, 0, 0], ["Zn", "6i", 0.1733, 0.8267, 0.671]], "relaxed_in": "r²SCAN", "starting_structure": "a calculated one from the Alexandria database"}, "values": {"sites": {"Ru": {"isomer_shift_mm_per_s": -0.39, "quadrupole_coupling_mm_per_s": 0.09, "Vzz_1e21_V_per_m2": 1.15, "asymmetry": 0, "Vzz_axis": "along c"}}}, "ground_state": {"method": "r²SCAN", "program": "dft", "energy_above_hull_meV_per_atom": 43, "magnetic_order": "none"}, "notes_on_the_results": {"notes": ["By Löwdin's projections, Ru's d orbitals hold 7.97 electrons, and dxy + dx²−y² − (dxz + dyz)/2 − dz² is +0.04, with z along the axis of Vzz. These counts move charge from anions to cations, so they compare only between sites with like neighbours, and to about 0.03 electron. A positive imbalance makes Vzz more positive, but uneven p orbitals, which aren't counted, often outweigh it."]}, "run_times": {"this_property": ["r²SCAN single point with electric field gradients, 2 runs (9 atoms): 10 s (11×11×11 k-mesh) and 22 s (3,150 k-points) on 16 vCPUs (AMD EPYC).", "r²SCAN single point (9 atoms, 675 k-points): 31 s on 4 vCPUs (Intel Xeon).", "Together these used 11 vCPU-minutes."]}}